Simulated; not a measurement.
{"formula": "MgVF6", "space_group": "P-1", "property": "refractive index and optical absorption", "method": {"name": "r²SCAN+U by independent particles, moved to HSE06's gap, without excitons, local fields, phonons or spin–orbit coupling", "program": "dft", "known_error": "We have no test on magnets, and in our tests on 54 other crystals with direct gaps over 1.2 eV, it missed the refractive index measured below the gap by 3% on average."}, "notes": ["The onsets share the error of HSE06's gap. In our tests on 44 magnetic insulators of 3d metals, HSE06 missed the measured gap, mostly an edge of absorption, by 0.7 eV on average, and was usually too wide.", "Coordinates of k are in the reciprocal axes of the conventional cell.", "The remaining notes are on the crystal's structure and ground state.", "In our tests on five chlorides and bromides, the gap in r²SCAN with a U was up to 1.5 eV too narrow. We have tested no fluoride, whose gap may be several eV too narrow.", "r²SCAN+U can choose the wrong magnetic order, or give one to a crystal that really has none.", "A U can give moments to a compound with one d electron that really has none, as it does the metal SrVO₃, and VO₂, whose ions really pair.", "With a U, an order of the d orbitals can distort a crystal far more than it really does."], "caution": "Some of these results are doubtful; see the notes after them.", "structure": {"cell": {"a": 5.068, "b": 5.091, "c": 5.312, "alpha": 62.1, "beta": 61.61, "gamma": 60.46}, "sites": [["Mg", "1a", 0, 0, 0], ["V", "1h", 0.5, 0.5, 0.5], ["F", "2i", 0.1528, 0.7409, 0.7437], ["F", "2i", 0.2662, 0.6446, 0.2533], ["F", "2i", 0.3612, 0.1617, 0.7358]], "relaxed_in": "r²SCAN+U (U = 1 eV on V)", "starting_structure": "a calculated one from the Materials Project"}, "values": {"refractive_index_at_long_wavelengths": 1.54, "electronic_permittivity": 2.37, "refractive_index_at_589_nm": 1.56, "refractive_index_at_589_nm_by_polarisation": {"at 55° from b": 1.54, "at 27° from a": 1.56, "at 47° from b": 1.57}, "birefringence_at_long_wavelengths": 0.023, "birefringence_at_589_nm": 0.024, "abbe_number": 35, "onset_of_direct_absorption_at_1_per_μm_eV": 3.36, "onset_above_band_gap_eV": 0.05, "onset_of_direct_absorption_at_10_per_μm_eV": 6.19, "direct_absorption_at_589_nm_per_μm": 0, "efficiency_of_an_ideal_solar_cell_0.5_μm_thick_by_direct_absorption_percent": 1.0}, "ground_state": {"method": "r²SCAN+U", "program": "dft", "energy_above_hull_meV_per_atom": 0, "magnetic_order": "ferromagnetic", "kind_of_order_is_decided_in_this_method": false}, "notes_on_the_results": {"notes": ["Every transition is moved up by 1.92 eV, which makes the least direct gap 3.34 eV, as in HSE06. The band gap in HSE06 is 3.31 eV, and without phonons nothing is absorbed between the two.", "The transition across r²SCAN+U's least direct gap, at a point near k = (0.54, 0.54, 0.38), is forbidden or nearly so: its Kane energy 2|p|²/m is under 0.01 eV. No transition at that point up to 3.0 eV higher has a mean Kane energy of 1 eV.", "The polarisations' onsets lie close together: their spread, from where one reaches 1 per μm to where all do, is 0.07 eV.", "Up to 10 eV, the mean ε₂, smoothed, has peaks of 2.2 at 6.5 eV, 2.5 at 7.1 eV and 2.0 at 9.6 eV.", "The shift exceeds the gap that it corrects, so the strength of the absorption near the edge is uncertain. Where that absorption is strong, the index is uncertain too, even at long wavelengths. In a magnet one shift for all transitions is crude, and those within an ion's own shell, which colour many such crystals, are missing.", "The remaining notes are on the crystal's structure and ground state.", "The crystal's relaxation began in space group R-3 with 8 atoms in the primitive cell, and didn't keep that symmetry.", "The magnetic order is undecided, since the lowest states are too close to rank with confidence.", "The gap depends on the order: in r²SCAN+U and on the same k-points, another state, with opposed spins and no net moment, has a gap that is 0.06 eV wider."]}, "run_times": {"this_property": ["HSE06 single point with band energies (8 atoms, 4×4×4 k-mesh, bands at 3 k-points, spin-polarised): 33 s on 16 vCPUs (AMD EPYC).", "r²SCAN+U single point with independent-particle optics, 2 runs (8 atoms, 384 k-points, spin-polarised): 34 s (1 k-point for the optics, 16 empty bands) and 2.4 min (28 empty bands) on 16 vCPUs (AMD EPYC).", "Together these used 56 vCPU-minutes."]}}